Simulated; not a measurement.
{"formula": "Ba2HfTe2S2", "space_group": "I4/mmm", "property": "band gap under pressure", "method": {"name": "r²SCAN+rVV10, from cells of slightly less and more volume with the shape and atoms relaxed, at 0 K", "program": "dft", "known_error": "In our tests of r²SCAN on nine mostly stiff crystals without moments, the gap's dE/d ln V was on average 1.0 eV from the measured one and its dE/dP 7 meV per GPa, though a soft crystal's error per GPa can be many times that."}, "notes": ["The remaining notes are on the crystal's structure and ground state.", "The ground state's two gaps alone don't show whether spin–orbit coupling has inverted the bands.", "With spin–orbit coupling a gap in r²SCAN+rVV10 is usually too narrow, unless the bands are inverted, so it needn't be nearer the real one than the gap without."], "caution": "Some of these results are doubtful; see the notes after them.", "values": {"gap_slope_with_pressure_meV_per_GPa": -59.3, "gap_slope_with_log_volume_eV": 3.0, "least_direct_gap_slope_with_log_volume_eV": 3.0, "hydrostatic_bulk_modulus_GPa": 50.6}, "structure": {"cell": {"a": 4.995, "c": 17.385}, "sites": [["Ba", "4e", 0, 0, 0.3689], ["Hf", "2a", 0, 0, 0], ["Te", "4e", 0, 0, 0.1674], ["S", "4c", 0, 0.5, 0]], "relaxed_in": "r²SCAN+rVV10", "starting_structure": "a guess, made by putting other elements into another crystal's structure, and relaxing or resizing it with learned potentials"}, "ground_state": {"method": "r²SCAN+rVV10", "program": "dft", "energy_above_hull_meV_per_atom": 0, "band_gap_eV": 0.45, "band_gap_with_spin_orbit_eV": 0.23, "magnetic_order": "none"}, "notes_on_the_results": {"notes": ["With 2% less and more volume (steps of 0.02 in ln V), and the shape and atoms relaxed, the pressure changes by +1.06 and −0.96 GPa, which is a bulk modulus of 50.6 GPa. Each 1% of volume changes a by 0.26% and c by 0.47%.", "The r²SCAN+rVV10 gap changes by −64 meV when squeezed and by +56 meV when stretched, so dE/d ln V is 3.00 eV and dE/dP is −59.3 meV per GPa.", "The gap stays direct, so the least direct gap has nearly the same slope.", "Spin–orbit coupling may invert the bands, and these values, which leave it out, could then be far off.", "The remaining notes are on the crystal's structure and ground state.", "In r²SCAN+rVV10, a gap as narrow as this crystal's is often half the real one, or less."]}, "run_times": {"this_property": ["r²SCAN+rVV10 relaxation in a fixed cell, 5 runs (7 atoms, 243 k-points): from 9 s (3 steps) to 16 s (4 steps) on 16 vCPUs (AMD EPYC), summing to 58 s.", "r²SCAN+rVV10 single point with band energies, 3 runs (7 atoms, 100 k-points, bands at 29 k-points): 11 to 12 s each on 4 vCPUs (AMD EPYC), summing to 34 s.", "Together these used 18 vCPU-minutes."]}}